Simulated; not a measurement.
{"formula": "BiIrSe", "space_group": "P2_13", "property": "effective masses", "method": {"name": "r²SCAN without spin–orbit coupling or phonons, as the bare bands' conductivity masses, averaged over each edge's carriers at 300 K", "program": "The DFT code and BoltzTraP2 26.3.1", "known_error": "Without spin–orbit coupling, masses in compounds of Tl, Pb, Bi, Po or At can be far off, and in our tests on two lead chalcogenides were about four times the measured ones or more."}, "notes": ["The distance to the next band is the least at one k-point, among the states within 0.1 eV of the edge.", "Spin–orbit coupling on its heavy atoms can change the masses markedly.", "Coordinates of k are in the reciprocal axes of the conventional cell.", "The remaining notes are on the crystal's structure and ground state.", "Without spin–orbit coupling, the gap in r²SCAN of a compound of Pb, Bi or Po can be far wider than the real one, as it is in PbTe and Bi₂Te₃.", "With spin–orbit coupling a gap in r²SCAN is usually too narrow, so it needn't be nearer the real one than the gap without."], "structure": {"cell": {"a": 6.345}, "sites": [["Bi", "4a", 0.3703, 0.3703, 0.3703], ["Ir", "4a", 0.0132, 0.0132, 0.0132], ["Se", "4a", 0.6208, 0.6208, 0.6208]], "relaxed_in": "r²SCAN", "starting_structure": "a calculated one from the Materials Project"}, "values": {"electron_mass_mₑ": 0.36, "electron_density_of_states_mass_mₑ": 1.4, "effective_density_of_conduction_states_at_300_K_per_cm3": 4.1e+19, "conduction_bottom_at": "near k = (0.46, 0.46, 0.46)", "distance_to_the_next_conduction_band_eV": 0.0, "hole_mass_mₑ": 0.41, "hole_density_of_states_mass_mₑ": 2.2, "effective_density_of_valence_states_at_300_K_per_cm3": 8.3e+19, "valence_top_at": "near k = (0.35, 0, 0.32)", "distance_to_the_next_valence_band_eV": 0.25}, "ground_state": {"method": "r²SCAN", "program": "dft", "energy_above_hull_meV_per_atom": 0, "magnetic_order": "none"}, "run_times": {"this_property": ["r²SCAN single point with band energies, 2 runs (12 atoms, 5×5×5 k-mesh): 10 s (bands at 2 k-points) and 19 s (bands at 22 k-points) on 4 vCPUs (AMD EPYC).", "r²SCAN single point with band energies, 5 runs (12 atoms, 5×5×5 k-mesh): from 21 s (bands at 243 k-points) to 41 s (bands at 320 k-points) on 16 vCPUs (AMD EPYC), summing to 2.2 min.", "BoltzTraP2, band interpolation and Boltzmann transport (12 atoms, 8 bands, 620 irreducible k-points): 14 s on 4 vCPUs (AMD EPYC).", "Together these used 39 vCPU-minutes."]}}